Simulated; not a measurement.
{"formula": "TiTa2Se4S2", "space_group": "P3m1", "property": "band gap", "method": {"name": "HSE06, without phonons or spin–orbit coupling", "program": "dft", "known_error": "In our tests HSE06 left no gap in two magnets that are measured to have one of about 1 eV or more."}, "notes": ["The calculation keeps the crystal's symmetry, so it could miss a gap that needs orbitals or charges to order, or atoms to pair.", "Spin–orbit coupling, which is left out, can open a gap in a partly filled 4d or 5d shell.", "An atomic sphere holds only a third to three quarters of a 4d or 5d ion's spin.", "The remaining notes are on the crystal's structure and ground state.", "The magnetic orders were compared without spin–orbit coupling, which is strong on Ta, and can change which is lowest.", "r²SCAN+rVV10 can give a metal moments that are too large, or that the real one lacks, and can choose the wrong order."], "caution": "The crystal's structure or ground state is in some doubt; see the notes after the results.", "values": {"band_gap_eV": 0.0, "sizes_of_the_largest_moments_within_atomic_spheres_μB": {"Ta": 0.46}}, "structure": {"cell": {"a": 3.418, "c": 19.563}, "sites": [["Ti", "1a", 0, 0, 0], ["Ta", "1a", 0, 0, 0.3456], ["Ta", "1b", "1/3", "2/3", 0.6807], ["Se", "1a", 0, 0, 0.5948], ["Se", "1a", 0, 0, 0.7663], ["Se", "1b", "1/3", "2/3", 0.26], ["Se", "1b", "1/3", "2/3", 0.4315], ["S", "1b", "1/3", "2/3", 0.0753], ["S", "1b", "1/3", "2/3", 0.9243]], "relaxed_in": "r²SCAN+rVV10", "starting_structure": "a calculated one from the Alexandria database"}, "ground_state": {"method": "r²SCAN+rVV10", "program": "dft", "energy_above_hull_meV_per_atom": 95, "band_gap_eV": 0.0, "band_gap_with_spin_orbit_eV": 0.0, "magnetic_order": "ferromagnetic", "kind_of_order_is_decided_in_this_method": false}, "notes_on_the_results": {"notes": ["It isn't counted as a half-metal in HSE06: the minority spin has a gap of 0.64 eV, but the Fermi level lies at or beyond its upper edge.", "The remaining notes are on the crystal's structure and ground state.", "The magnetic order is undecided, since the lowest states are too close to rank with confidence."]}, "run_times": {"this_property": ["HSE06 single point with band energies (9 atoms, 144 k-points, bands at 6 k-points, spin-polarised): 5.1 min on 16 vCPUs (Intel Xeon).", "HSE06 single point with band energies (9 atoms, 144 k-points, bands at 6 k-points, spin-polarised): 2.4 min on 32 vCPUs (Intel Xeon).", "PBEsol+U single point, 2 runs (9 atoms, 25 k-points, spin-polarised): 11 to 14 s each on 4 vCPUs (Intel Xeon).", "PBEsol+U search for the lowest filling of the orbitals (9 atoms, 25 k-points, spin-polarised, light settings): 1.9 min on 4 vCPUs (Intel Xeon).", "PBEsol+U single point, 4 runs (9 atoms, 25 k-points, spin-polarised): 42 to 97 s each on 4 vCPUs (Intel Xeon), summing to 4.5 min.", "Together these used 3.1 vCPU-hours."]}}